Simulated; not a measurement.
{"formula": "TlAs2O6", "space_group": "P-31m", "property": "phonon spectrum", "method": {"name": "harmonic phonons by finite displacements in r²SCAN", "program": "The DFT code for the forces and phonopy 4.13 for the interpolation, with our own scripts for the force constants and sums", "known_error": "In our tests of r²SCAN on insulators without moments, the highest optical frequency at Γ, without any longitudinal shift, was typically 1.3% from the measured one (91 crystals) and the entropy at 298 K 1.2% (62), with nine in ten within about 6 and 4%, but one soft polar mode was 30% too low."}, "notes": ["The force constants are from frozen waves at 4 distinct wavevectors, on a superlattice that is at least 9 Å across.", "The LO–TO splitting is from Born charges and ε∞ found by perturbation theory with r²SCAN.", "The optical frequencies at Γ are without the shift of the longitudinal modes.", "On a superlattice under 10 Å across the displacements may be off by 5% or more, since it has few of the long waves on which they rest.", "The sums over the modes are given whether or not the crystal survives to each temperature, and leave out anharmonicity and thermal expansion.", "An instability between the calculated wavevectors could be missed, as could a weak one to a uniform strain.", "The Debye temperature is that of a Debye spectrum with the same mean frequency, and can lie far from the usual one, which rests on the sound waves.", "The dispersion's lines are in the reciprocal axes of the conventional cell, and run from Γ up to the wave that doubles the primitive cell. A point with * is interpolated, which is least sure for the lowest branches, and can make a real mode imaginary. At ζ = 0 the longitudinal modes have their shift for that direction. On a superlattice under 10 Å across, a low mode with * can be off by half or more, as one was in our test of HfVGe.", "The vibrations are calculated without spin–orbit coupling, which can shift them with such heavy atoms.", "The remaining notes are on the crystal's structure and ground state.", "The gap in r²SCAN is typically 20 to 30% too narrow, by our tests."], "values": {"has_imaginary_modes": false, "highest_frequency_cm-1": 757, "optical_frequencies_at_gamma_cm-1": [40, 40, 64, 64, 64, 116, 116, 122, 152, 196, 198, 255, 255, 265, 265, 321, 323, 343, 343, 345, 345, 373, 387, 389, 389, 395, 395, 457, 457, 472, 472, 559, 559, 569, 569, 597, 605, 605, 607, 611, 611, 645, 719, 725, 736, 737, 738, 738, 742, 742, 745], "highest_longitudinal_frequency_at_gamma_cm-1": 747, "frequencies_at_zone_boundary_cm-1": {"A": [21, 21, 31, 31, 47, 64, 64, 73, 116, 116, 129, 168, 196, 197, 255, 255, 265, 265, 321, 324, 343, 343, 345, 345, 374, 387, 389, 389, 395, 395, 458, 458, 471, 471, 554, 554, 573, 573, 597, 604, 604, 607, 612, 612, 719, 722, 736, 736, 737, 737, 743, 743, 744, 744], "M": [37, 41, 44, 81, 89, 93, 103, 106, 141, 152, 154, 167, 255, 258, 261, 262, 272, 276, 301, 304, 304, 312, 321, 335, 342, 343, 401, 411, 432, 440, 451, 458, 534, 547, 560, 569, 580, 594, 597, 601, 602, 606, 615, 643, 704, 705, 724, 727, 729, 729, 735, 738, 744, 754], "L": [37, 42, 44, 80, 89, 93, 103, 106, 138, 150, 155, 168, 256, 257, 262, 262, 271, 277, 301, 303, 305, 311, 321, 335, 342, 343, 402, 411, 430, 440, 451, 458, 534, 548, 556, 568, 572, 595, 599, 602, 605, 613, 617, 637, 702, 708, 722, 727, 729, 730, 734, 738, 745, 753]}, "dispersion_cm-1": {"(ζ, 0, 0)": {"ζ = 0": [0, 0, 0, 40, 42, 63, 63, 64, 116, 122, 124, 152, 196, 198, 255, 257, 265, 265, 321, 323, 343, 345, 345, 371, 373, 387, 389, 389, 395, 412, 457, 472, 472, 500, 559, 559, 569, 597, 600, 605, 605, 607, 611, 645, 710, 719, 725, 736, 737, 738, 738, 742, 745, 747], "ζ = 1/4*": [35, 39, 40, 61, 73, 76, 94, 107, 119, 128, 159, 167, 190, 193, 256, 259, 268, 276, 308, 313, 339, 345, 352, 355, 358, 364, 388, 393, 422, 422, 454, 470, 508, 528, 562, 567, 580, 581, 586, 592, 611, 618, 620, 670, 679, 711, 724, 726, 734, 735, 738, 738, 743, 757], "ζ = 1/2": [37, 41, 44, 81, 89, 93, 103, 106, 141, 152, 154, 167, 255, 258, 261, 262, 272, 276, 301, 304, 304, 312, 321, 335, 342, 343, 401, 411, 432, 440, 451, 458, 534, 547, 560, 569, 580, 594, 597, 601, 602, 606, 615, 643, 704, 705, 724, 727, 729, 729, 735, 738, 744, 754]}, "(ζ, ζ, 0)": {"ζ = 0": [0, 0, 0, 40, 42, 63, 63, 64, 116, 122, 124, 152, 196, 198, 255, 257, 265, 265, 321, 323, 343, 345, 345, 371, 373, 387, 389, 389, 395, 412, 457, 472, 472, 500, 559, 559, 569, 597, 600, 605, 605, 607, 611, 645, 710, 719, 725, 736, 737, 738, 738, 742, 745, 747], "ζ = 1/3*": [40, 40, 45, 85, 85, 107, 143, 143, 154, 154, 165, 173, 240, 242, 242, 253, 253, 260, 300, 300, 316, 316, 356, 356, 358, 361, 361, 368, 434, 447, 450, 458, 545, 545, 572, 572, 583, 583, 593, 596, 597, 597, 619, 657, 712, 712, 715, 715, 732, 732, 736, 736, 746, 748], "ζ = 1/2": [37, 41, 44, 81, 89, 93, 103, 106, 141, 152, 154, 167, 255, 258, 261, 262, 272, 276, 301, 304, 304, 312, 321, 335, 342, 343, 401, 411, 432, 440, 451, 458, 534, 547, 560, 569, 580, 594, 597, 601, 602, 606, 615, 643, 704, 705, 724, 727, 729, 729, 735, 738, 744, 754]}, "(0, 0, ζ)": {"ζ = 0": [0, 0, 0, 40, 40, 63, 63, 95, 116, 116, 122, 168, 196, 198, 255, 255, 265, 265, 322, 323, 343, 343, 345, 345, 374, 387, 389, 389, 395, 395, 457, 457, 472, 472, 559, 559, 569, 569, 597, 605, 605, 607, 611, 611, 719, 721, 736, 737, 738, 738, 742, 742, 743, 745], "ζ = 1/4*": [13, 13, 29, 37, 37, 64, 64, 86, 116, 116, 126, 168, 196, 198, 255, 255, 265, 265, 321, 324, 343, 343, 345, 345, 374, 387, 389, 389, 395, 395, 457, 457, 471, 471, 556, 556, 571, 571, 597, 604, 604, 607, 611, 611, 719, 721, 736, 737, 737, 737, 743, 743, 743, 745], "ζ = 1/2": [21, 21, 31, 31, 47, 64, 64, 73, 116, 116, 129, 168, 196, 197, 255, 255, 265, 265, 321, 324, 343, 343, 345, 345, 374, 387, 389, 389, 395, 395, 458, 458, 471, 471, 554, 554, 573, 573, 597, 604, 604, 607, 612, 612, 719, 722, 736, 736, 737, 737, 743, 743, 744, 744]}}, "density_of_states": {"bin_width_cm-1": 40, "percent_of_modes": [3, 5, 7, 4, 4, 1, 8, 6, 7, 6, 3, 5, 1, 4, 9, 6, 2, 4, 15]}, "mean_frequency_cm-1": 411, "mean_frequency_by_element_cm-1": {"Tl": 75, "As": 310, "O": 501}, "debye_temperature_of_the_mean_frequency_K": 789, "widest_gap_cm-1": 14, "branch_groups": [{"branches": 18, "range_cm-1": [0, 284], "kinetic_energy_percent": {"As": 34, "O": 33, "Tl": 33}}, {"branches": 36, "range_cm-1": [298, 757], "kinetic_energy_percent": {"O": 83, "As": 16}}], "zero_point_energy_meV_per_atom": 76.5, "vibrational_free_energy_meV_per_atom": {"50 K": 76, "100 K": 74, "200 K": 65, "298 K": 49, "600 K": -33, "1000 K": -195}, "vibrational_entropy_J_per_K_mol_atoms": {"50 K": 2.2, "100 K": 5.5, "200 K": 12.3, "298 K": 18.5, "600 K": 32.8, "1000 K": 44.7}, "isochoric_heat_capacity_J_per_K_mol_atoms": {"50 K": 3.2, "100 K": 6.7, "200 K": 13.3, "298 K": 17.6, "600 K": 22.6, "1000 K": 24.0}, "isochoric_specific_heat_at_298_K_J_per_g_K": 0.352, "mean_on_site_force_constant_N_per_m": {"Tl": 104, "As": 569, "O": 271}, "rms_displacement_along_one_axis_at_298_K_Å": {"Tl": 0.116, "As": 0.067, "O": 0.081}, "rms_displacement_along_one_axis_at_0_K_Å": {"Tl": 0.038, "As": 0.033, "O": 0.053}, "rms_displacement_by_axis_at_298_K_Å": {"Tl": {"c": 0.108, "perpendicular to c": 0.12}, "As": {"c": 0.081, "perpendicular to c": 0.059}, "O": {"c": 0.091, "perpendicular to c": 0.076}}}, "structure": {"cell": {"a": 4.868, "c": 11.154}, "sites": [["Tl", "1a", 0, 0, 0], ["Tl", "1b", 0, 0, 0.5], ["As", "4h", "1/3", "2/3", 0.2201], ["O", "6k", 0.3749, 0, 0.1227], ["O", "6k", 0.3809, 0, 0.6935]], "relaxed_in": "r²SCAN", "starting_structure": "a calculated one from the Open Quantum Materials Database"}, "ground_state": {"method": "r²SCAN", "program": "dft", "energy_above_hull_meV_per_atom": 0, "magnetic_order": "none"}, "notes_on_the_results": {"notes": ["The zone's boundary is listed only where a wave doubles the cell. The softest mode there has 41% of its kinetic energy on As, 32% on Tl and 27% on O, and moves the atoms mostly perpendicular to c."]}, "run_times": {"this_property": ["r²SCAN single point (18 atoms, 192 k-points): 22 s on 4 vCPUs (AMD EPYC).", "r²SCAN single point, 52 runs: from 12 s (18 atoms, 192 k-points) to 50 s (36 atoms, 96 k-points) on 16 vCPUs (AMD EPYC), summing to 26 min.", "r²SCAN DFPT permittivity and Born charges with their ground state (18 atoms, 75 k-points, further k-points of its own for the field's response): 50 s on 16 vCPUs (AMD EPYC).", "phonopy, phonon spectrum and thermal properties from given force constants (18 atoms): 5 s on 4 vCPUs (AMD EPYC).", "phonopy, phonon density of states from given force constants (18 atoms): 4 s on 4 vCPUs (AMD EPYC).", "phonopy, phonon dispersion from given force constants (18 atoms): 2 s on 4 vCPUs (AMD EPYC).", "Together these used 7.3 vCPU-hours."]}}